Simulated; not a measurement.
{"title": "Ge in place of Ga, by its depth in GaAs(001)-c(4×4)β", "sort": "surface segregation", "process": "epitaxy on GaAs from the vapour, or its doping, pretreatment or contamination", "equation": "Ge (deep) + Ga (shallow) → Ge (shallow) + Ga (deep)", "surface": "GaAs(001)-c(4×4)β: blocks of three As dimers on a whole layer of As. It is clean.", "series": [{"series": "surface segregation, as the dopant changes (its sublattice: cation sites; crystal: GaAs; face: (001)-c(4×4)β; cover: none)", "what_changes": "the dopant", "here": "Ge"}, {"series": "surface segregation, as the face changes (dopant: Ge; its sublattice: cation sites; crystal: GaAs; cover: none)", "what_changes": "the face", "here": "(001)-c(4×4)β"}], "method": {"slab": "The slab has 14 atomic layers, and was built at the bulk's r²SCAN+rVV10 lattice constants. Its lowest two layers are held, as is the underside's ending of H on three dangling bonds in four. The top's reconstruction and cover were chosen, and weren't tested against others. The dopant was relaxed from the lattice's sites, and from those with four neighbours in the lattice also with one bond stretched. No other form, such as an interstitial, was searched for. For this record DFT relaxed all but the 28 held atoms of the slab's 122 (Ga₄₇GeAs₆₂H₁₂), in a periodic cell of 11.30 by 11.30 Å at 90° (1.28 nm²) that is 32.5 Å high.", "dft": "Plane-wave PAW DFT in our DFT code, with a cutoff of 510 eV (around which the plane waves fade out), a 2×2 mesh of k-points shifted from Γ by 0.5 and 0.5 of a step, Gaussian smearing of 0.02 eV and a dipole correction. Structures were converged on r²SCAN+rVV10's own forces, to 0.03 eV/Å unless a doubt says otherwise, by our optimiser, in which a learned potential only chooses the next point. Each energy is then a single point with a search for lower electronic states, magnetic ones included. The values in HSE06-D3(BJ), rev-vdW-DF2 and RPBE are such single points on r²SCAN+rVV10's structures, and not those methods' own minima or saddles. RPBE has no dispersion term, so can put a state that dispersion binds, as it does a large adsorbed molecule, far too high.", "search": "Each slab was relaxed by DFT from the built lattice, with no search for rebuilt forms, so a lower form may exist.", "warnings": "The optimiser's points go through the program's interface for dynamics, which can warn of a trajectory's energy whenever the search jumps to an unrelated structure. A real change of electronic state at a given structure shows against its single point, and is then listed as a doubt."}, "known_errors": ["This sort of step missed our check against measurements. Against 6 measured segregation enthalpies on Si(001) and Ge(001), r²SCAN+rVV10 was off by 0.29 eV on average (53% of their mean size), and too low in 4. On the same structures the error was 0.30 eV (53%) in HSE06-D3(BJ), 0.26 eV (47%) in rev-vdW-DF2, 0.28 eV (51%) in RPBE. Of 9 differences over 0.3 eV between those cases, r²SCAN+rVV10 had the right sign in 8, and was off by 0.39 eV (72%) on average. The references are all one laboratory's, from growth that may not have reached equilibrium, and no compound was checked.", "On our structures, mostly of non-metals, VASP's single points repeated 133 of r²SCAN+rVV10's barriers to 0.008 eV on average (1% of their mean size), and 159 reaction energies to 0.012 eV (1%). A finer k-mesh moved such values by under 0.01 eV on average (under 1%), and by 0.17 eV at most.", "Segregation energies can depend more on the k-mesh than that average, where the dopant gives a carrier. A dopant can also give its carrier to the surface's own states, and its energy then needn't have levelled off by the deep reference's layer.", "Energies are electronic ones, extrapolated to no smearing, with no zero-point, thermal or entropy terms and no spin–orbit coupling. They hold for this slab and coverage, and the slab's size wasn't varied for this case."], "values": [{"quantity": "segregation energy to the third atomic layer", "definition": "The neutral slab's energy with the Ge atom there, less that with it in the ninth atomic layer, so it's negative where the shallower site is favoured. There is one Ge atom to 128 Å² of the face, so neither state is the dilute bulk's. Where a layer has several such sites, the lowest counts.", "eV": {"r²SCAN+rVV10": -0.68, "HSE06-D3(BJ)": -0.79, "rev-vdW-DF2": -0.51, "RPBE": -0.5}, "agreement": "The slab's 3 methods with dispersion agree on the sign, and span 0.28 eV, or 41% of r²SCAN+rVV10's value. RPBE, without dispersion, has the same sign as r²SCAN+rVV10."}, {"quantity": "segregation energy to the fifth atomic layer", "definition": "As for the value before, at this site.", "eV": {"r²SCAN+rVV10": -0.23, "HSE06-D3(BJ)": -0.3, "rev-vdW-DF2": -0.13, "RPBE": -0.12}, "agreement": "The slab's 3 methods with dispersion agree on the sign, and span 0.17 eV, or 74% of r²SCAN+rVV10's value. RPBE, without dispersion, has the same sign as r²SCAN+rVV10."}, {"quantity": "segregation energy to the seventh atomic layer", "definition": "As for the value before, at this site.", "eV": {"r²SCAN+rVV10": -0.07, "HSE06-D3(BJ)": -0.12, "rev-vdW-DF2": 0.02, "RPBE": 0.03}, "agreement": "The slab's 3 methods with dispersion lie on both sides of zero, and span 0.14 eV."}], "notes": ["In HSE06-D3(BJ) the total moment of 4 of the states doesn't fit the number of electrons, since levels are partly filled over the k-points. A state with a gap may lie lower in that method."], "states": {"about": "All of these are r²SCAN+rVV10's, unless a key names another method. An atom's number is its place in the cell, and a bonded neighbour is any atom within about 1.3 times the sum of the covalent radii, which at a saddle can be a mere contact. Bader's charges are left out where their basins were doubtful, and on a slab with covalent bonds between like atoms, where their signs can mislead. Löwdin's are on another scale, and are too positive by the electrons that their orbitals miss, as their mean shows. A slab's gap and edges are those of the whole thin slab at its k-points, surface states and underside included, so they aren't the material's own. Those points omit Γ, so they can overstate even the slab's gap, and serve only to compare states. The dipole is the whole cell's, and is positive where its positive end is on top.", "each": [{"state": "Ge in the third atomic layer", "formula": "Ga₄₇GeAs₆₂H₁₂", "forms_relaxed_by_dft": 6, "bonded_neighbours_Å": {"Ge15": "As23 2.43, As13 2.44, As7 2.44, As29 2.46"}, "loewdin_charges_e": {"Ge15": 0.23, "mean of all atoms": 0.03}, "gap_eV": {"r²SCAN+rVV10": 0.0, "HSE06-D3(BJ)": 0.0}, "dipole_e_Å": -0.5, "positions_Å": "As7 3.94 1.36 24.07; As13 1.36 -1.23 24.07; Ge15 2.73 -0.02 22.47; As23 1.35 1.37 21.04; As29 4.13 -1.42 21.01"}, {"state": "Ge in the fifth atomic layer", "formula": "Ga₄₇GeAs₆₂H₁₂", "forms_relaxed_by_dft": 6, "bonded_neighbours_Å": {"Ge33": "As23 2.43, As41 2.46, As39 2.46, As25 2.47"}, "loewdin_charges_e": {"Ge33": 0.24, "mean of all atoms": 0.03}, "gap_eV": {"r²SCAN+rVV10": 0.0, "HSE06-D3(BJ)": 0.0}, "dipole_e_Å": -0.68, "positions_Å": "As23 1.36 1.36 21.07; As25 4.17 4.17 21.25; Ge33 2.79 2.79 19.73; As39 4.20 1.38 18.28; As41 1.38 4.20 18.29"}, {"state": "Ge in the seventh atomic layer", "formula": "Ga₄₇GeAs₆₂H₁₂", "forms_relaxed_by_dft": 6, "bonded_neighbours_Å": {"Ge50": "As42 2.44, As39 2.44, As56 2.46, As57 2.46"}, "loewdin_charges_e": {"Ge50": 0.24, "mean of all atoms": 0.03}, "gap_eV": {"r²SCAN+rVV10": 0.0, "HSE06-D3(BJ)": 0.0}, "dipole_e_Å": -0.86, "positions_Å": "As39 4.19 1.39 18.30; As42 6.98 4.15 18.31; Ge50 5.60 2.77 16.85; As56 7.02 1.35 15.44; As57 4.17 4.19 15.45"}, {"state": "Ge in the ninth atomic layer", "formula": "Ga₄₇GeAs₆₂H₁₂", "forms_relaxed_by_dft": 6, "bonded_neighbours_Å": {"Ge66": "As56 2.47, As74 2.47, As72 2.48, As58 2.49"}, "loewdin_charges_e": {"Ge66": 0.2, "mean of all atoms": 0.03}, "gap_eV": {"r²SCAN+rVV10": 0.0, "HSE06-D3(BJ)": 0.0}, "dipole_e_Å": -0.64, "positions_Å": "As56 6.98 1.33 15.47; As58 9.85 4.23 15.53; Ge66 8.43 2.77 14.09; As72 9.84 1.36 12.60; As74 6.99 4.18 12.65"}]}, "run_times": ["r²SCAN+rVV10 relaxation in our DFT code, with the learned potential PET-MAD choosing the steps, 24 runs (122 atoms): 343 to 1,932 s each on 32 vCPUs (AMD EPYC, Intel Xeon).", "r²SCAN+rVV10 single point in our DFT code, with a search for lower electronic states, 24 runs (122 atoms): 217 to 820 s each on 32 vCPUs (AMD EPYC, Intel Xeon).", "rev-vdW-DF2 single point in our DFT code, with a search for lower electronic states, 4 runs (122 atoms): 136 to 286 s each on 32 vCPUs (AMD EPYC, Intel Xeon).", "RPBE single point in our DFT code, with a search for lower electronic states, 4 runs (122 atoms): 181 to 1,138 s each on 32 vCPUs (AMD EPYC, Intel Xeon).", "HSE06-D3(BJ) single point in our DFT code, with a search for lower electronic states, 4 runs (122 atoms): 38 to 47 s each on one H100."]}